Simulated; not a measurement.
{"formula": "TlInCr2O8", "space_group": "C2/m", "property": "Bader charges", "method": {"name": "r²SCAN, with Bader's analysis of the density", "program": "our DFT code", "known_error": "In our tests on over 100 crystals, our DFT code's and VASP's mean charges of an element differed by 0.01 e in the median, and by about 0.3 e at most, in perchlorates, where our DFT code's match a calculation with all the electrons."}, "notes": ["Sites are numbered by element in the order of the structure's list, and are given only where an element's atoms differ by 0.05 e or more.", "A Bader charge is not an oxidation state: in a salt it's usually smaller, and in an alloy it also counts how the atoms share the space.", "Our own script averages the atoms' charges, and gives any maximum of the density on a bond between two like atoms of a non-metal or metalloid to those atoms.", "The values leave out spin–orbit coupling.", "The remaining notes are on the crystal's structure and ground state.", "In a chromate or an alkali metal's vanadate, the gap in r²SCAN can be too wide, as four were by 15 to 23% in our tests."], "values": {"mean_charges_e": {"Tl": 0.92, "In": 2.1, "Cr": 2.21, "O": -0.93}, "charges_of_unlike_sites_e": {"O1": -0.93, "O2": -0.8, "O3": -1.0}, "mean_basin_volumes_Å3": {"Tl": 29.4, "In": 11.4, "Cr": 7.3, "O": 16.9}}, "structure": {"cell": {"a": 8.807, "b": 5.675, "c": 7.948, "beta": 95.35}, "sites": [["Tl", "2a", 0, 0, 0], ["In", "2c", 0, 0, 0.5], ["Cr", "4i", 0.3793, 0, 0.7101], ["O", "4i", 0.2417, 0, 0.5569], ["O", "4i", 0.3158, 0, 0.8917], ["O", "8j", 0.0148, 0.2586, 0.306]], "relaxed_in": "r²SCAN", "starting_structure": "a calculated one, made by putting other elements into a structure from the Materials Project or the Crystallography Open Database and relaxing it with the learned potential PET-OMat"}, "ground_state": {"method": "r²SCAN", "program": "our DFT code", "energy_above_hull_meV_per_atom": 0, "magnetic_order": "none"}, "notes_on_the_results": {"notes": ["The basins leave out 3% of the cell, where the density is under 0.001 electrons per bohr³."]}, "run_times": {"this_property": ["Our DFT code, r²SCAN single point with Bader charges (12 atoms, 196 k-points): 27 s on 4 vCPUs (Intel Xeon)."]}}